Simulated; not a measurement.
{"formula": "ZnGa14Sn", "space_group": "P4/mmm", "property": "orbital make-up of the electronic states", "method": {"name": "r²SCAN, with Löwdin's projections of the states", "program": "our DFT code", "known_error": "In our tests on 61 crystals, our DFT code and VASP agreed within 0.05 eV on a centre and 1 point on a share nine times in ten, but another choice of orbitals often changes a share by 10 to 60% of itself, and typically moves a centre by 0.1 eV, or by 0.3 for an early metal's d and 0.7 for a metal's p."}, "notes": ["Our DFT code projects the states on free atoms' orbitals, made orthogonal by Löwdin's method, and our own script averages over energy, so counts and shares are approximate.", "A shell's centre is the mean energy of the middle 80% of its filled states, over all its element's atoms, and its marks are the means around their 10% and 90% points. Its count includes its share of the bonds, so a formally empty shell has one too.", "In our tests against measurement (in arXiv:1505.05245 and arXiv:2007.11150), r²SCAN put the d states of Zn and Cd 1.6 to 3.2 eV too high.", "Energies are from the Fermi level, and states are counted down to −17 eV. A shell may have gaps between its marks, so its centre is a mean and needn't be a level. Weight in a distant band can pull a mark far out, and the centre too.", "Densities of states are of both spins, and are converged to about 5%, except beside narrow peaks and in dips. Those at the Fermi level are averaged over about 0.1 eV, so beside a steep edge they take in its tail.", "The rest of the states lies in shells that aren't named, such as most elements' outer s, or in no orbital, as between the atoms. Most metals' empty p shells aren't projected on, so their neighbours' counts and shares take in part of that weight.", "These states are calculated without spin–orbit coupling, which would split Sn 5p.", "The remaining notes are on the crystal's structure and ground state.", "r²SCAN puts grey tin, the reference for Sn, about 0.1 eV per atom too far below white tin, the metal (against the real difference in Mehl et al., arXiv:2010.07168). So a metal's formation energy can be about 0.1 eV too high for each Sn atom, as our fit to measured intermetallics also finds, with a wide scatter. That changes its energy above the hull only where elemental Sn is a competing phase."], "values": {"filled_shells": {"Zn 3d": {"electrons_per_atom": 10.0, "centre_eV": -7.57, "lower_mark_eV": -7.8, "upper_mark_eV": -7.2}, "Ga 4s": {"electrons_per_atom": 1.3, "centre_eV": -5.18, "lower_mark_eV": -10.0, "upper_mark_eV": -1.1}, "Ga 4p": {"electrons_per_atom": 1.8, "centre_eV": -4.42, "lower_mark_eV": -9.5, "upper_mark_eV": -0.7}, "Sn 5s": {"electrons_per_atom": 1.4, "centre_eV": -6.63, "lower_mark_eV": -10.9, "upper_mark_eV": -1.5}, "Sn 5p": {"electrons_per_atom": 2.3, "centre_eV": -4.31, "lower_mark_eV": -8.9, "upper_mark_eV": -0.8}}, "states_at_the_fermi_level_per_eV_per_atom": 0.36, "mean_states_per_eV_per_atom_in_ranges_from_the_fermi_level": {"−1.5 to 0 eV": 0.37, "−0.3 to 0 eV": 0.34, "0 to 0.3 eV": 0.37, "0 to 1.5 eV": 0.39}, "shares_at_the_fermi_level_percent": {"Ga 4p": 60, "Ga 4s": 28, "Sn 5p": 5, "Sn 5s": 2, "the rest": 5}, "states_at_the_fermi_level_per_eV_per_atom_of_its_element": {"Zn 3d": 0.01, "Ga 4s": 0.12, "Ga 4p": 0.25, "Sn 5s": 0.091, "Sn 5p": 0.3}}, "structure": {"cell": {"a": 5.773, "c": 8.82}, "sites": [["Zn", "1a", 0, 0, 0], ["Ga", "1b", 0, 0, 0.5], ["Ga", "1d", 0.5, 0.5, 0.5], ["Ga", "2e", 0, 0.5, 0.5], ["Ga", "2f", 0, 0.5, 0], ["Ga", "8r", 0.2438, 0.2438, 0.2552], ["Sn", "1c", 0.5, 0.5, 0]], "relaxed_in": "r²SCAN", "starting_structure": "a calculated one from the Alexandria database"}, "ground_state": {"method": "r²SCAN", "program": "our DFT code", "energy_above_hull_meV_per_atom": 164, "magnetic_order": "none"}, "notes_on_the_results": {"notes": ["Within 1.5 eV of the Fermi level the density of states, per eV and atom and averaged over about 0.1 eV, is highest (0.42) at −1.15 eV. Within 1.5 eV of the Fermi level it is lowest (0.33) at −0.85 eV."]}, "run_times": {"this_property": ["Our DFT code, r²SCAN single point with density of states (16 atoms, 144 k-points, 1,152-point k-mesh for the density of states): 33 s on 16 vCPUs (Intel Xeon)."]}}